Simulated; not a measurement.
{"step": "Ga–O + H₂ → Ga–H + H–O", "site": "one of the stack's own Ga–O bonds", "place": "0.1 Å into the amorphous Al₂SiO₅ from interface 1, the Ga face, (0001), of GaN under Al₂SiO₅", "stack": "Al₂SiO₅ on GaN(0001)", "series": ["the step X–Y + H₂ → X–H + H–Y (X and Y are the bond's own atoms), at the bonds of one interface in a stack of Al₂SiO₅ on GaN(0001), at interface 1, the Ga face, (0001), of GaN under Al₂SiO₅"], "model": "The clean cell has 275 atoms and is 11.5 × 11.5 Å in the plane. It repeats 13 Å of GaN and 11 Å of amorphous Al₂SiO₅, with no vacuum. The cell is a periodic stack of 13 Å of GaN(0001), at its own r²SCAN lattice in the plane, and 11 Å of amorphous Al₂SiO₅, of about 2.8 g/cm³. The channel's two faces have 14 Ga–O, 7 N–Al, 5 N–Si, 3 N–H and 1 Ga–H bonds. The film has just enough oxygen to close every shell. The learned potentials NEP89 and PET-MAD melted the film and cooled it over about 110 ps, with restraints that kept the faces' chosen bonds, the layers and a small dipole, and kept it from crystallising. It was chosen from several such quenches for a clean gap and a weak field in the channel, in r²SCAN. r²SCAN made and undid 12 defects in it, to let it settle, and relaxed its atoms and its period. A real interface has many local structures, and this is only one model.", "method": "Plane-wave PAW DFT in our DFT code, with waves that fade out about a cutoff of 510 eV and end at 561, the one k-point (¼, ¼, ¼) and 0.01 eV of Gaussian smearing. A model of springs sketched routes for this step, with its possible partners and the sides from which they meet. PET-MAD and another learned potential followed those, and proposed 2 routes. The meta-GGA r²SCAN took a single point at each one's top, and relaxed the ends of each, with all atoms free in a fixed lattice. It ran a climbing-image nudged elastic band of five inner images on 1 of them. The screened hybrid HSE06 then relaxed that route's ends and band again. The values in the double range-separated hybrid HISS are single points on HSE06's structures. The values in r²SCAN+rVV10 and the GGA RPBE are single points on r²SCAN's structures. The periodic images of each stage's fitted dipole are removed by this study's own model of layered dielectrics. Every functional's start, top and end were solved with a search for lower electronic states. This is one step at one site of one model, and another mechanism can be lower. The energies have no vibrations, tunnelling or temperature.", "known_errors": "Against 10 measured activation energies of H₂'s reaction with dangling bonds and of the H's loss, with zero-point terms, HSE06 was 0.35 eV off on average (16% of their size). That missed our marks, but beat predicting no change between like cases. The others' mean misses were: HISS 0.36 eV (17%), r²SCAN 0.39 eV (18%). At the Si and Ge of a channel, its barriers counted from H₂ in the gas were on average 0.33 eV too low (21%), and its energies to free an H atom 0.48 eV too high (18%). Some of the measured barriers count from H₂ dissolved in the oxide, which could move that first error by 0.1 eV (6%) either way. Those are all in Si, SiGe, SiC or SiO₂, and no other material's, passivant's or step's energy was checked. In 162 cases drawn at random, a wider search from another seed found a top over 0.1 eV lower in r²SCAN for 11, by up to 1.05 eV (65% of its barrier). In 124 cases, VASP's r²SCAN barrier on the same structures differed by 0.01 eV on average (0.9%).", "notes": ["In r²SCAN another route's end, with the products placed otherwise, lies 0.51 eV under this one's, so the barrier from there is that much higher."], "conventions": "The reaction energy is the end's less the start's. Each is this route's own local minimum, with the reactants or the products side by side, and their lowest form can lie well under it. Atoms keep their numbers in the clean stack, but for added ones and the site's own H, which follow those, and z runs across the layers. Each near atom is given in one periodic image, so a bond may cross the cell's edge. An IAO charge is an atom's charge in our DFT code's intrinsic atomic orbitals.", "bonds_in_HSE06": {"broken": ["Ga148–O163", "O219–Al222", "Al246–O260", "H276–H277"], "formed": ["Ga148–H276", "O163–H277"]}, "barrier_eV": {"HSE06": 1.18, "HISS": 1.21, "r²SCAN": 1.21, "r²SCAN+rVV10": 1.22, "RPBE": 1.25}, "reverse_barrier_eV": {"HSE06": 0.3, "HISS": 0.37, "r²SCAN": 0.24, "r²SCAN+rVV10": 0.23, "RPBE": 0.16}, "reaction_energy_eV": {"HSE06": 0.88, "HISS": 0.84, "r²SCAN": 0.97, "r²SCAN+rVV10": 0.99, "RPBE": 1.1}, "eV over the neutral site alone and H₂ in the gas": {"start": {"HSE06": 0.95, "HISS": 0.85, "r²SCAN": 0.88, "r²SCAN+rVV10": 0.76, "RPBE": 1.35}, "top": {"HSE06": 2.12, "HISS": 2.06, "r²SCAN": 2.09, "r²SCAN+rVV10": 1.99, "RPBE": 2.6}, "end": {"HSE06": 1.82, "HISS": 1.69, "r²SCAN": 1.85, "r²SCAN+rVV10": 1.76, "RPBE": 2.44}}, "agreement_of_the_functionals": {"spread_of_the_barrier": "0.07 eV, or 6% of HSE06's barrier", "all_give_the_reaction_energy_one_sign": true}, "paths": {"HSE06": {"distance_along_it_angstrom": [0.0, 0.91, 1.86, 2.79, 3.77, 4.47, 5.05], "uncorrected_energy_eV": [0.0, 0.13, 0.58, 0.92, 1.18, 0.91, 0.88], "lengths_angstrom": {"Ga148–O163": [1.93, 1.94, 1.96, 2.06, 2.67, 2.91, 3.01], "Ga148–H276": [3.34, 2.97, 2.69, 2.26, 1.84, 1.58, 1.56], "O163–H277": [2.56, 2.47, 2.07, 1.79, 1.5, 1.03, 1.01], "O219–Al222": [2.28, 2.41, 2.44, 2.48, 2.51, 2.52, 2.63], "Al246–O260": [2.03, 2.02, 2.05, 2.12, 2.23, 2.29, 2.55], "H276–H277": [0.74, 0.74, 0.73, 0.73, 0.79, 1.11, 1.15]}}, "r²SCAN": {"distance_along_it_angstrom": [0.0, 0.67, 1.48, 2.3, 3.0, 3.77, 4.65], "uncorrected_energy_eV": [0.0, 0.07, 0.4, 0.76, 1.02, 1.21, 0.97], "lengths_angstrom": {"Ga148–O163": [1.93, 1.94, 1.95, 1.99, 2.15, 2.66, 3.0], "Ga148–H276": [3.34, 3.05, 2.76, 2.5, 2.14, 1.83, 1.56], "O163–H277": [2.55, 2.52, 2.24, 1.92, 1.73, 1.49, 1.03], "O219–Al222": [2.22, 2.3, 2.34, 2.36, 2.38, 2.42, 2.53], "Al246–O260": [2.02, 2.02, 2.03, 2.07, 2.13, 2.2, 2.43], "H276–H277": [0.74, 0.73, 0.73, 0.73, 0.74, 0.8, 1.11]}}}, "hydrogen's_vibrations_in_r²SCAN": {"moving_atoms_with_all_others_held": ["H276", "H277"], "harmonic_modes_per_cm": {"start": [265, 524, 585, 668, 781, 4440], "top": [385, 536, 945, 1017, 1220, 3467], "end": [501, 741, 1293, 1403, 1982, 2464], "H₂ in the gas": [4437]}, "note": "The top's unstable mode needs atoms that are held here, so it isn't among these, and the top's zero-point term keeps a mode too many.", "zero_point_energy_to_add_eV": {"barrier": {"H": 0.019, "D": 0.013}, "top_over_H₂_in_the_gas": {"H": 0.19, "D": 0.14}, "reverse_barrier": {"H": -0.05, "D": -0.036}, "reaction_energy": {"H": 0.069, "D": 0.049}}}, "rates": {"about": "Estimates as (kT/h) exp(−barrier/kT), with any zero-point term above, and with no entropy or tunnelling. They are for atoms that already lie as at that end, so the supply of a reactant isn't in them. A barrier under 0.15 eV has none, nor has a path with no top between its ends, or an end that is held or that lies over a dip. The isotope ratio is from the harmonic partition functions of the modes above. An error of 0.1 eV is a factor of 18 at 125 °C, and of 6 at 400 °C.", "forward at 125 °C": {"log10_per_second": {"HSE06": -2.3, "HISS": -2.6, "r²SCAN": -2.6, "r²SCAN+rVV10": -2.8, "RPBE": -3.1}, "spread_in_decades": 0.8, "rate_over_that_with_D_for_every_moving_H": 1.1}, "forward at 400 °C": {"log10_per_second": {"HSE06": 4.2, "HISS": 3.9, "r²SCAN": 3.9, "r²SCAN+rVV10": 3.9, "RPBE": 3.6}, "spread_in_decades": 0.6, "rate_over_that_with_D_for_every_moving_H": 1.1}, "reverse at 125 °C": {"log10_per_second": {"HSE06": 9.8, "HISS": 8.9, "r²SCAN": 10.5, "r²SCAN+rVV10": 10.6}, "spread_in_decades": 1.7, "rate_over_that_with_D_for_every_moving_H": 1.3}, "reverse at 400 °C": {"log10_per_second": {"HSE06": 11.3, "HISS": 10.8, "r²SCAN": 11.7, "r²SCAN+rVV10": 11.8}, "spread_in_decades": 1.0, "rate_over_that_with_D_for_every_moving_H": 1.1}}, "electrons_in_HSE06": {"gap of GaN, eV": 3.21, "start": {"iao_charges": {"H276": 0.01, "H277": 0.04, "Ga148": 0.95, "O163": -0.86}}, "top": {"iao_charges": {"H276": -0.01, "H277": 0.15, "Ga148": 0.89, "O163": -0.93}}, "end": {"iao_charges": {"H276": -0.16, "H277": 0.34, "Ga148": 0.72, "O163": -0.81}}}, "ends_in_HSE06": {"start": [{"atom": "H276", "bonds_angstrom": {"H277": 0.739}}, {"atom": "H277", "bonds_angstrom": {"H276": 0.739}}, {"atom": "Ga148", "bonds_angstrom": {"N133": 1.924, "N121": 1.931, "O163": 1.935, "N130": 1.937}, "bond_angles_degrees": [99.6, 101.0, 108.5, 110.8, 111.7, 124.5]}, {"atom": "O163", "bonds_angstrom": {"Al206": 1.781, "Al195": 1.812, "Ga148": 1.935}, "bond_angles_degrees": [114.6, 116.2, 127.2]}], "end": [{"atom": "H276", "bonds_angstrom": {"Ga148": 1.562}}, {"atom": "H277", "bonds_angstrom": {"O163": 1.011}}, {"atom": "Ga148", "bonds_angstrom": {"H276": 1.562, "N133": 1.934, "N130": 1.937, "N121": 1.939}, "bond_angles_degrees": [83.9, 107.7, 113.6, 114.7, 116.6, 119.2]}, {"atom": "O163", "bonds_angstrom": {"H277": 1.011, "Al206": 1.768, "Al195": 1.804}, "bond_angles_degrees": [99.0, 101.0, 156.9]}]}, "near_atoms_in_HSE06_angstrom": {"start": {"H277": [-0.39, -0.6, 2.05], "H276": [-0.55, -0.24, 1.42], "O163": [1.09, 0.24, 0.14], "Ga148": [0.57, 0.04, -1.71], "Al206": [1.02, 1.89, 0.81], "Al195": [1.96, -1.19, 0.84], "O159": [-1.82, -1.94, 0.19], "O164": [-0.37, 2.67, 0.05], "O151": [0.92, -2.57, 0.24], "O160": [-2.54, 0.83, 0.07], "N130": [-1.19, -0.48, -2.31], "O249": [-1.56, 1.63, 2.34], "Al172": [-0.64, -2.83, 1.24], "N133": [1.02, 1.8, -2.36], "N121": [1.84, -1.29, -2.31], "Al192": [-3.03, -0.74, 0.78], "Ga145": [-2.54, 0.81, -1.78], "Ga144": [-1.71, -2.26, -1.69], "O270": [-0.4, -2.45, 2.89], "O153": [2.53, 2.54, 0.19], "O182": [2.07, -1.27, 2.52], "O193": [0.98, 2.32, 2.57], "O152": [3.59, -0.92, 0.09], "O197": [-3.0, -0.63, 2.46], "Si215": [-0.43, 1.84, 3.39], "O211": [-0.06, 0.47, 4.2], "Al174": [-0.7, -1.86, 4.43], "Ga106": [1.85, -1.28, -4.27], "N103": [0.54, 0.0, -4.91], "O219": [3.03, 0.54, 4.31], "O260": [-0.45, 3.19, 4.33], "Al246": [1.41, 3.8, 3.78], "Al222": [4.99, -0.61, 4.06]}, "top, those over 0.1 Å from the start": {"H277": [0.0, 0.0, 0.0], "H276": [-0.67, -0.11, -0.41], "O163": [1.33, 0.31, 0.63], "Ga148": [0.44, 0.01, -1.87], "Al206": [1.09, 1.98, 0.94], "Al195": [2.06, -1.21, 0.99], "N130": [-1.32, -0.52, -2.45], "O249": [-1.35, 1.52, 2.24], "O270": [-0.44, -2.16, 2.79], "O153": [2.54, 2.65, 0.2], "O182": [2.23, -1.42, 2.63], "O193": [1.03, 2.43, 2.68], "O152": [3.65, -1.0, 0.12], "Al174": [-0.61, -1.66, 4.38], "Al246": [1.51, 3.85, 3.77], "Al222": [5.12, -0.69, 4.01]}, "end, those over 0.1 Å from the start": {"H277": [0.42, 0.08, 0.41], "H276": [-0.3, -0.07, -0.47], "O163": [1.21, 0.32, 1.0], "Ga148": [0.38, 0.0, -1.87], "Al206": [1.03, 2.07, 1.01], "Al195": [2.09, -1.26, 1.05], "N130": [-1.37, -0.53, -2.52], "O249": [-1.23, 1.55, 2.18], "O270": [-0.39, -2.17, 2.78], "O182": [2.32, -1.45, 2.68], "O193": [1.02, 2.58, 2.73], "O197": [-2.94, -0.55, 2.43], "Si215": [-0.41, 1.94, 3.46], "O211": [-0.03, 0.59, 4.3], "Al174": [-0.62, -1.82, 4.39], "O219": [2.95, 0.6, 4.43], "O260": [-0.7, 3.21, 4.38], "Al246": [1.65, 3.95, 3.72], "Al222": [5.19, -0.72, 3.98]}}, "run_times": ["r²SCAN relaxation in our DFT code (275 atoms): 123 s on 16 vCPUs (AMD EPYC).", "r²SCAN single point with a search for lower states in our DFT code, 4 runs (275 to 277 atoms): 134 to 245 s each on 16 vCPUs (AMD EPYC, Intel Xeon, Intel Xeon 6975P-C).", "sketches of the reaction's routes from a model of springs, 2 runs: 5 to 6 s each on 2 vCPUs (AMD EPYC).", "searches for saddles and their ends with a learned potential, and not DFT, 2 runs (277 atoms): 25 to 37 s each on one shared H100.", "r²SCAN single point in our DFT code, 4 runs (277 atoms): 55 to 170 s each on 16 vCPUs (AMD EPYC, AMD EPYC 9755, Intel Xeon).", "r²SCAN relaxation of a reaction's end in our DFT code, 7 runs (277 atoms): 141 to 349 s each on 16 vCPUs (AMD EPYC 9755, Intel Xeon).", "search of the reaction's routes with the learned potential PET-MAD, 2 runs (277 atoms): 527 to 751 s each on 16 vCPUs (AMD EPYC, Intel Xeon).", "r²SCAN elastic band in our DFT code, 2 runs (277 atoms): 773 to 1,205 s each on 16 vCPUs (AMD EPYC, Intel Xeon).", "HSE06 relaxation in our DFT code (275 atoms): 426 s on 16 vCPUs (AMD EPYC).", "HSE06 single point with a search for lower states in our DFT code (275 atoms): 43 s on one H200.", "HSE06 relaxation of a reaction's end in our DFT code (277 atoms): 286 s on 16 vCPUs (AMD EPYC).", "HSE06 relaxation of a reaction's end in our DFT code (277 atoms): 20 s on one H100.", "HSE06 elastic band in our DFT code (277 atoms): 119 s on one H100.", "HSE06 single point with a search for lower states in our DFT code, 3 runs (277 atoms): 40 to 41 s each on one H100.", "HISS single point with a search for lower states in our DFT code, 4 runs (275 to 277 atoms): 54 to 75 s each on one H100.", "RPBE single point with a search for lower states in our DFT code, 4 runs (275 to 277 atoms): 118 to 359 s each on 16 vCPUs (AMD EPYC, Intel Xeon).", "r²SCAN+rVV10 single point with a search for lower states in our DFT code, 4 runs (275 to 277 atoms): 162 to 293 s each on 16 vCPUs (AMD EPYC, Intel Xeon).", "r²SCAN displacements of hydrogen in our DFT code, 3 runs (277 atoms): 389 to 690 s each on 16 vCPUs (AMD EPYC, Intel Xeon)."]}